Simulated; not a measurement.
{"formula": "Ba2V2O7", "space_group": "P-1", "property": "surface energy and band edges", "of": {"face": "(0 1 0)", "termination": "O, with O at 0.12 Å, O at 0.23 Å, O at 0.44 Å and BaO at 0.78 Å beneath it as cut"}, "method": {"name": "r²SCAN on a slab, with HSE06 for the band edges that are marked so", "program": "dft", "known_error": "In our tests on ten faces, ionisation energies were on average 0.4 eV off in HSE06 and 0.8 in r²SCAN, and up to 1.1 and 1.7 too low (MgO), and seven faces' affinities 0.3 and 0.4 eV off on average, and up to 0.9 and 1.2; the surface energy is untested."}, "notes": ["The band edges are the crystal's own, and leave out the face's states in the gap.", "The cut breaks 16.1 Ba–O (2.72 to 3.23 Å) bonds per nm², for the two new faces together.", "The slab is bare and stoichiometric. A learned potential (PET-OMat) chose its cut and starting positions, from which r²SCAN relaxed it, with its middle held. A reconstruction may have been missed.", "The remaining notes are on the crystal's structure and ground state.", "In our tests on thirteen oxides of pentavalent V, the gap in r²SCAN was from 13% narrower than the measured one to 30% wider, and more often wider."], "caution": "The crystal's structure or ground state is in some doubt; see the notes after the results.", "structure": {"cell": {"a": 7.336, "b": 7.344, "c": 13.572, "alpha": 80.76, "beta": 87.63, "gamma": 89.63}, "sites": [["Ba", "2i", 0.0862, 0.3308, 0.1575], ["Ba", "2i", 0.2289, 0.741, 0.3449], ["Ba", "2i", 0.3304, 0.2844, 0.8581], ["Ba", "2i", 0.3605, 0.8702, 0.6417], ["V", "2i", 0.1575, 0.8092, 0.0841], ["V", "2i", 0.1719, 0.1961, 0.4134], ["V", "2i", 0.2301, 0.401, 0.6035], ["V", "2i", 0.4331, 0.8027, 0.8943], ["O", "2i", 0.0049, 0.3233, 0.9541], ["O", "2i", 0.0076, 0.1195, 0.3478], ["O", "2i", 0.0563, 0.9516, 0.1535], ["O", "2i", 0.091, 0.2854, 0.5248], ["O", "2i", 0.0937, 0.4421, 0.7008], ["O", "2i", 0.2911, 0.6627, 0.1585], ["O", "2i", 0.2951, 0.3525, 0.3357], ["O", "2i", 0.2977, 0.9229, 0.9782], ["O", "2i", 0.2992, 0.6676, 0.8362], ["O", "2i", 0.3145, 0.0166, 0.4474], ["O", "2i", 0.3133, 0.5977, 0.5392], ["O", "2i", 0.3974, 0.2601, 0.6536], ["O", "2i", 0.3973, 0.3172, 0.0476], ["O", "2i", 0.4801, 0.033, 0.1957]], "relaxed_in": "r²SCAN", "starting_structure": "a calculated one from the Materials Project", "slab": {"atoms": 132, "thickness_A": 21.7, "surface_cell": {"a": 7.34, "b": 13.57, "gamma": 92.4}}}, "values": {"surface_energy_J_per_m2": 0.41, "ionisation_energy_eV": 7.35, "electron_affinity_eV": 3.43, "ionisation_energy_hse06_eV": 8.11, "electron_affinity_hse06_eV": 2.96, "gap_at_face_eV": 3.51, "filled_surface_states_above_valence_top_eV": 0.41, "tensile_surface_stress_averaged_over_directions_N_per_m": 0.5, "outer_atoms_move_out_from_slab_middle_A": {"O": 0.05}}, "ground_state": {"method": "r²SCAN", "program": "dft", "energy_above_hull_meV_per_atom": 0, "magnetic_order": "none"}, "notes_on_the_results": {"notes": ["Another cut of this face gives 0.4 J/m².", "The remaining notes are on the crystal's structure and ground state.", "Learned potentials relaxed some other structures of this formula and put them higher, and DFT didn't calculate them, so one may still be lower."]}, "run_times": {"this_property": ["The learned potential PET-OMat, first guess at the structure, which DFT may not use (44 atoms): 12 s on 4 vCPUs (Intel Xeon).", "The learned potential PET-OMat, screening and relaxations of candidate slabs, 4 runs: from 4.8 min (at most 128 atoms, 1 face) to 17 min (at most 128 atoms, 10 faces) on 16 vCPUs (AMD EPYC), summing to 41 min.", "r²SCAN relaxation in a fixed cell, 8 runs (cell with vacuum): from 24 s (44 atoms, 9 k-points, 5 steps) to 2.0 min (132 atoms, 6 k-points, 7 steps) on 16 vCPUs (AMD EPYC), summing to 11 min.", "r²SCAN single point, 16 runs: from 11 s (44 atoms, 18 k-points) to 71 s (132 atoms, 6 k-points, cell with vacuum) on 16 vCPUs, summing to 9.8 min.", "r²SCAN single point with band energies, 6 runs: from 9 s (44 atoms, 12 k-points, bands at 1 k-point) to 2.7 min (132 atoms, 6 k-points, bands at 17 k-points, cell with vacuum) on 16 vCPUs (AMD EPYC), summing to 9.8 min.", "HSE06 single point with band energies (44 atoms, 8 k-points, bands at 4 k-points): 48 s on 32 vCPUs (AMD EPYC).", "HSE06 single point, 3 runs (88 atoms, 2 k-points, cell with vacuum): 30 to 31 min each on 32 vCPUs (AMD EPYC), summing to 91 min.", "HSE06 single point (44 atoms, 4 k-points, cell with vacuum): 9.6 min on 16 vCPUs (AMD EPYC).", "Together these used 70 vCPU-hours.", "These runs were for 4 cuts of its faces together."]}}